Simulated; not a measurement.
{"formula": "Ag2MgGeSe4", "space_group": "I-4", "property": "band gap under pressure", "method": {"name": "r²SCAN+rVV10, from cells of slightly less and more volume with the shape and atoms relaxed, at 0 K", "program": "dft", "known_error": "In our tests of r²SCAN on nine mostly stiff crystals without moments, the gap's dE/d ln V was on average 1.0 eV from the measured one and its dE/dP 7 meV per GPa, though a soft crystal's error per GPa can be many times that."}, "notes": ["The remaining notes are on the crystal's structure and ground state.", "r²SCAN+rVV10 puts Cu's and Ag's filled d levels too high, so such a compound's gap is typically 0.6 to 1.1 eV too narrow, and can close."], "structure": {"cell": {"a": 6.003, "c": 11.291}, "sites": [["Ag", "2a", 0, 0, 0], ["Ag", "2c", 0, 0.5, 0.25], ["Mg", "2b", 0, 0, 0.5], ["Ge", "2d", 0, 0.5, 0.75], ["Se", "8g", 0.2251, 0.2666, 0.63]], "relaxed_in": "r²SCAN+rVV10", "starting_structure": "a calculated one from the Alexandria database"}, "values": {"gap_slope_with_pressure_meV_per_GPa": 38.8, "gap_slope_with_log_volume_eV": -2.11, "least_direct_gap_slope_with_log_volume_eV": -2.11, "hydrostatic_bulk_modulus_GPa": 54.4}, "ground_state": {"method": "r²SCAN+rVV10", "program": "dft", "energy_above_hull_meV_per_atom": 29, "band_gap_eV": 0.99, "magnetic_order": "none"}, "notes_on_the_results": {"notes": ["With 2% less and more volume (steps of 0.02 in ln V), and the shape and atoms relaxed, the pressure changes by +1.14 and −1.04 GPa, which is a bulk modulus of 54.4 GPa. Each 1% of volume changes a by 0.30% and c by 0.41%.", "The r²SCAN+rVV10 gap changes by +43 meV when squeezed and by −41 meV when stretched, so dE/d ln V is −2.11 eV and dE/dP is 38.8 meV per GPa.", "The gap stays direct, so the least direct gap has nearly the same slope."]}, "run_times": {"this_property": ["r²SCAN+rVV10 relaxation in a fixed cell, 7 runs (8 atoms, 200 k-points): from 19 s (1 step) to 40 s (3 steps) on 16 vCPUs, summing to 3.1 min.", "r²SCAN+rVV10 single point with band energies, 3 runs (8 atoms, bands at 44 k-points): from 42 s (4×4×4 k-mesh) to 48 s (5×5×5 k-mesh) on 4 vCPUs (Intel Xeon), summing to 2.3 min.", "Together these used 59 vCPU-minutes."]}}